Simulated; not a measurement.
{"material": "amorphous Al₆₂La₃₁Sc₇ oxide", "nominal_atomic_percent": {"Al": 24.8, "La": 12.4, "O": 60.0, "Sc": 2.8}, "how_its_cells_were_made": "The learned potential PET-MAD-S 1.6 cooled 6 melts of about 100 atoms (starting temperature 3400 to 4300 K) at 75 to 95 K/ps, with its pressure corrected to DFT's, to 45% of their starting temperature, and then to 300 K in a few ps. VASP, in r²SCAN+rVV10 without spin, then relaxed each glass's atoms and volume at 0 K. Springs kept the hot anions from pairing. So fast a quench leaves more disorder than a real glass has, and the composition may really crystallise or unmix.", "cell": "Number 4 of 6. One cell's values scatter about the glass's.", "atoms_in_the_cell": {"Al": 25, "La": 13, "O": 60, "Sc": 2}, "structure": {"method": "A learned potential's quench, last relaxed in r²SCAN+rVV10 by our DFT code.", "cubic_cell_side_angstrom": 10.991, "positions_angstrom": {"Al": [[4.94, 6.27, 1.6], [5.41, 8.87, 8.38], [1.52, 0.89, 0.07], [9.38, 0.39, 6.44], [8.82, 2.89, 4.89], [1.04, 2.7, 5.6], [10.43, 4.9, 6.53], [7.94, 7.79, 4.03], [1.43, 4.84, 8.78], [10.26, 2.43, 8.72], [7.41, 5.06, 2.81], [10.14, 9.86, 10.81], [5.84, 9.23, 2.13], [2.1, 5.9, 6.09], [8.0, 0.06, 0.82], [1.5, 10.62, 6.85], [2.02, 9.31, 9.26], [0.18, 7.05, 10.67], [4.34, 0.36, 6.58], [2.17, 1.76, 8.54], [4.04, 3.42, 7.45], [6.51, 2.62, 1.82], [1.25, 2.73, 2.58], [7.72, 10.71, 8.81], [5.88, 2.6, 5.1]], "La": [[6.66, 3.4, 9.87], [4.68, 0.3, 10.28], [10.39, 10.45, 3.56], [9.68, 3.4, 1.11], [6.67, 5.52, 6.93], [10.68, 6.31, 3.19], [3.85, 6.48, 9.51], [2.43, 8.61, 1.55], [4.9, 8.38, 5.21], [3.25, 0.46, 3.42], [3.74, 4.68, 3.81], [10.14, 8.21, 7.02], [7.86, 7.38, 0.05]], "O": [[7.97, 1.65, 1.52], [2.44, 3.48, 8.14], [1.18, 8.98, 7.7], [5.26, 7.29, 7.65], [4.78, 3.8, 5.87], [5.3, 9.99, 7.06], [2.95, 10.53, 5.79], [8.85, 10.94, 10.2], [5.07, 1.07, 5.15], [8.66, 4.03, 3.52], [9.3, 9.96, 1.42], [6.37, 10.45, 1.01], [10.85, 10.43, 6.02], [4.34, 9.4, 3.02], [9.29, 1.63, 7.6], [9.88, 8.28, 10.09], [6.95, 7.11, 5.31], [3.94, 9.01, 9.43], [4.1, 1.67, 7.73], [3.31, 6.66, 5.12], [7.37, 3.22, 5.8], [0.53, 1.66, 1.39], [2.94, 3.01, 2.22], [8.52, 10.1, 7.33], [2.38, 10.94, 8.55], [4.87, 5.13, 0.26], [5.79, 5.68, 3.03], [5.83, 2.94, 3.37], [6.65, 1.08, 9.21], [9.78, 5.76, 0.19], [10.92, 4.01, 8.02], [8.3, 6.62, 2.69], [1.84, 7.82, 10.28], [0.33, 7.53, 1.46], [5.1, 4.36, 8.48], [3.31, 6.42, 2.16], [9.06, 1.13, 4.83], [2.44, 5.95, 7.77], [10.39, 3.49, 5.5], [2.17, 4.83, 10.4], [9.05, 5.75, 7.13], [5.65, 7.78, 1.07], [2.01, 4.19, 5.48], [0.19, 6.21, 9.06], [0.59, 1.75, 9.6], [9.58, 8.24, 4.51], [0.39, 4.22, 2.53], [0.84, 10.23, 10.62], [6.93, 9.05, 3.46], [7.5, 5.8, 9.41], [0.36, 6.24, 5.82], [9.12, 3.32, 9.8], [1.3, 1.51, 6.87], [2.94, 0.0, 1.01], [5.31, 2.37, 0.55], [2.9, 1.91, 10.3], [7.32, 4.17, 1.26], [1.48, 9.88, 3.23], [1.24, 1.83, 4.08], [6.81, 9.22, 9.36]], "Sc": [[3.45, 3.58, 0.33], [9.44, 5.24, 9.19]]}}, "density": {"method": "The volume that VASP's r²SCAN+rVV10 gave after the learned potential's quench.", "known_error": "It was 4% from the measured density (root mean square) in 45 oxide glasses and dense films.", "g_per_cm3": 4.41}, "thermal_conductivity": {"method": "Calculated by the harmonic theory of Allen and Feldman, in r²SCAN+rVV10 without spin, by our plane-wave PAW DFT code. That relaxed the cell's atoms again at its volume, to 0.003 eV/Å, and found its force constants by perturbation theory, at 500 eV and Γ. They were interpolated to 4×4×4 wavevectors, with the long-ranged forces of the Born charges. A mode's diffusivity sums its couplings to the others by the heat flux, and we gave that sum's delta function a Gaussian's standard deviation of 1.2 meV, which is four spacings of the lower half of the modes. The modes have Bose–Einstein statistics, and the structure is frozen at every temperature. Anharmonicity, the long free paths of sound waves, any electrons' heat and a film's interfaces are left out.", "known_error": "It usually reads low, and it failed its check on films. For about 55 bulk oxide glasses at room temperature, it gave a median 0.8 of the measured value, and 0.65 to 1.1 for eight in ten. About a quarter of those were measured as diffusivities, which we multiplied by our own heat capacities. For 19 oxide and nitride films the median was 0.8 too, but that range was 0.5 to 1.6, and it predicted the changes between one laboratory's films no better than assuming none. In–Zn and In–Ga–Zn oxides read 0.45 to 0.75, and no oxide of Hf or Zr could be checked. Other temperatures are nearly unchecked, and the cold values can be much lower still, as Si₃N₄'s was at 100 K.", "at_300_k_w_per_m_k": 0.844, "along_x_y_and_z_at_300_k_w_per_m_k": [0.852, 0.862, 0.819], "by_temperature_w_per_m_k": {"100 K": 0.369, "150 K": 0.544, "200 K": 0.677, "250 K": 0.774, "300 K": 0.844, "400 K": 0.934, "500 K": 0.984, "600 K": 1.02}}, "dielectric_response": {"method": "Perturbation theory in r²SCAN+rVV10 by our DFT code, on a shifted 2×2×2 mesh, with the ions' part from the harmonic modes at Γ. One soft mode can dominate that part in a cell.", "known_error": "These weren't themselves checked against measurements. In 356 oxide cells both constants were a median 2% above those of a method in VASP, whose static constant erred by about 25% against measured oxides. That one was 1.6 to 1.8 times too high for five of nine films with much La or Zr, and only 0.4 to 0.6 of the four highest measured constants, those of Nb₂O₅, SrTa₂O₆, LaLuO₃ and a bismuth borate.", "electronic_dielectric_constant": 3.34, "static_dielectric_constant": 13.4, "mean_born_charges_e": {"Al": 2.7, "La": 3.95, "O": -2.09, "Sc": 3.29}}, "run_times": ["r²SCAN+rVV10 relaxation, perturbation theory with a field and Allen–Feldman sums in our DFT code (100 atoms): 492 s on 16 vCPUs (AMD EPYC)."]}